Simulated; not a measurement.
{"material": "amorphous SiO₂/largely crystalline HfO₂ with an oxide layer of 50% Bi and 50% Ca", "family": "dipole layers between amorphous silica and largely crystalline hafnia", "design": {"dopant": "Ca", "codopant": "Bi", "share": 50}, "added_cations_1e14_per_cm2": {"Bi": 3.63, "Ca": 3.63}, "method": "Learned potentials made this structure. NEP89 quenched the two films, and PET-MAD relaxed them, and then, with every mass set to 25 u, melted the middle of the stack at 5000 K, held it at 3200 K for 4.5 ps, cooled it to 1400 K in 9 ps and then to 100 K, and relaxed it. r²SCAN at 500 eV (PAW, Γ point, dipole correction) then relaxed it for up to 12 steps, towards 0.12 eV/Å. Atoms tagged 0 stayed where the potentials put them, and those tagged 2 moved as one body. The undoped stacks' and crystalline oxides' values were calculated beforehand in the DFT code, with the same PAW files. A threshold shift is the vacuum step of a blank, which is the same stack with a layer of HfO₂, less this stack's.", "check_against_measurements": "This method missed its check: for six elements, differences between mean shifts were 0.32 V off, where 0.25 was allowed and predicting no change gives 0.44. That supports a large change's direction, and not its size. The other quantities are unchecked. No measured shift was compared for Bi. No measured shift was compared for Ca.", "limits": "There is no silicon channel, gate metal or fixed charge, and the layer was put at the interface by hand. The potentials have no explicit long-range electrostatics. PET-MAD's energies favour large dipoles more than r²SCAN's do, so it probably exaggerates differences between layers. The slab's free faces can set its gap. The melt's height is fixed by an assumed volume for each oxide, which the added thickness mostly repeats.", "note": "This is one small glass. Its step scatters from glass to glass by 0.6 to 1.2 V, depending on the layer, so only the mean of many is a prediction. A state's shares are as the DFT code divides it among the atoms, and another division would give other shares.", "zero_of_the_shifts": "The blank only adds HfO₂ to HfO₂, which should shift nothing, yet its vacuum step lies 0.26 ± 0.05 V from that of the stack with no layer, for an unknown cause. So the zero of these shifts is unsure by about that much, and those from the blank were mostly more negative than the measured ones.", "threshold_shift_of_all_cells_V": {"mean": -0.897, "standard_error": 0.081, "cells": 127, "mean_from_the_stack_with_no_layer": -0.626}, "r2SCAN": {"vacuum_step_hafnia_less_silica_eV": -0.752, "slab_gap_eV": 3.435, "highest_filled_state_shares": {"O": 0.83, "Si": 0.01, "Hf": 0.01, "Ca": 0.01, "Bi": 0.13}, "lowest_empty_state_shares": {"O": 0.4, "Si": 0.03, "Hf": 0.03, "Ca": 0.01, "Bi": 0.53}, "threshold_shift_V": -0.214, "largest_force_left_eV_per_angstrom": 0.107, "dopants": {"Bi": {"effective_coordination_number": 4.0, "oxygen_bond_angstrom": 2.213, "share_of_its_oxygens_on_Si": 0.6, "share_of_its_oxygens_on_Hf": 0.4}, "Ca": {"effective_coordination_number": 5.45, "oxygen_bond_angstrom": 2.35, "share_of_its_oxygens_on_Si": 0.82, "share_of_its_oxygens_on_Hf": 0.27}}, "Si_O_Si_bridges": 40, "oxygens_on_one_Si": 16, "O_O_bonds": 0}, "HSE06_on_that_structure": {"vacuum_step_hafnia_less_silica_eV": -0.857, "slab_gap_eV": 4.274}, "structure_from_the_learned_potentials": {"cell_angstrom": [10.5, 10.5, 29.0], "elements": "O Si Si Si O O O Si O O O O O O O Si O O Si Si O O Si O O Si O O Si O Si O Si O Si O O O Si O O O O O Si Si O O O Si O O O O Si O O Si O O O O O Si O Si O Si Si Si O O O O Hf O O O Hf Hf O Hf O Hf Hf O O Hf O O O O Hf O O O O Hf Hf O O O Hf O O Hf O O O O Hf O Hf Hf O O Hf Hf Hf O O O O O O O O O Hf O O Hf Hf Hf Hf O O O O Hf O O O O O Ca O Bi Bi O Bi O O O O Ca Bi O O Ca O Ca", "tags": "000101011001010100111011011100010111100000010000100101010111101011000101121212111112222212121112122222221121222112121211212212111121221211222111111111111111111111", "positions_angstrom": [[7.743, 0.365, 5.517], [9.655, 6.299, 8.136], [7.18, 1.645, 6.392], [8.67, 6.914, 11.054], [1.966, 5.513, 5.719], [2.658, 3.998, 9.629], [10.245, 7.582, 7.35], [2.597, 9.599, 10.281], [1.722, 0.365, 10.868], [6.762, 8.245, 5.322], [7.498, 1.3, 7.97], [9.681, 0.361, 10.24], [8.402, 5.485, 7.485], [0.298, 9.614, 13.182], [0.429, 5.288, 8.057], [7.963, 7.135, 14.939], [3.124, 0.401, 6.743], [3.268, 7.054, 7.481], [6.55, 4.486, 15.14], [1.899, 3.544, 11.037], [7.114, 6.536, 10.982], [9.973, 4.476, 5.765], [5.545, 6.198, 11.139], [2.812, 9.16, 13.537], [5.882, 6.712, 7.31], [10.478, 5.905, 13.353], [8.88, 8.498, 11.356], [7.218, 10.098, 10.09], [1.796, 0.036, 7.613], [5.55, 1.588, 6.192], [4.544, 6.226, 8.068], [1.818, 8.406, 11.192], [3.195, 3.532, 8.16], [9.336, 6.689, 9.624], [1.142, 3.309, 14.955], [7.744, 8.585, 14.244], [0.363, 4.566, 14.165], [1.057, 1.199, 8.508], [6.973, 10.341, 8.519], [4.412, 6.795, 5.183], [4.245, 4.676, 7.685], [9.366, 8.758, 5.331], [4.045, 2.17, 8.268], [6.055, 3.434, 14.002], [7.913, 9.271, 5.911], [8.308, 4.665, 6.088], [7.144, 5.593, 5.284], [2.264, 9.379, 8.659], [4.761, 7.199, 12.1], [2.872, 6.86, 5.903], [5.365, 10.351, 8.161], [4.73, 6.476, 9.651], [7.734, 9.245, 7.56], [4.092, 9.765, 10.695], [6.051, 6.814, 5.698], [0.572, 2.634, 10.675], [7.751, 3.126, 6.062], [8.542, 10.054, 11.057], [8.162, 0.276, 12.459], [4.565, 1.046, 13.595], [2.995, 2.655, 11.855], [1.903, 3.441, 7.148], [9.438, 5.97, 12.106], [0.908, 4.65, 6.625], [1.178, 7.017, 13.215], [1.484, 8.558, 12.842], [0.64, 10.018, 6.642], [0.274, 8.526, 6.151], [4.538, 0.976, 7.31], [0.569, 1.161, 10.05], [1.712, 7.989, 5.513], [7.873, 4.107, 16.043], [6.025, 3.99, 19.986], [2.15, 5.8, 21.996], [10.013, 2.145, 19.695], [10.123, 2.305, 21.789], [8.774, 0.518, 20.116], [2.151, 9.301, 21.999], [4.599, 2.342, 19.624], [4.631, 5.79, 19.639], [3.516, 7.538, 19.874], [9.967, 5.924, 19.726], [0.852, 9.364, 18.156], [3.616, 9.299, 23.396], [6.281, 0.556, 22.294], [7.396, 2.307, 21.997], [4.868, 5.805, 21.812], [6.281, 7.554, 22.295], [2.741, 3.093, 14.627], [4.911, 0.553, 23.769], [0.411, 1.943, 14.518], [7.726, 4.056, 23.813], [9.96, 9.342, 19.623], [6.01, 0.56, 20.196], [8.633, 5.047, 18.589], [7.393, 9.306, 21.999], [3.415, 9.189, 18.022], [3.616, 2.299, 23.396], [8.873, 2.304, 23.377], [10.165, 7.555, 23.744], [7.725, 0.557, 23.812], [10.122, 5.804, 21.789], [3.615, 5.799, 23.394], [4.868, 9.305, 21.813], [0.78, 7.599, 20.121], [2.121, 0.518, 18.186], [2.468, 7.549, 23.812], [5.45, 4.24, 16.344], [2.468, 4.05, 23.812], [4.912, 7.551, 23.769], [1.036, 0.55, 22.277], [6.115, 5.964, 18.234], [2.082, 7.53, 18.325], [1.036, 4.049, 22.274], [3.505, 0.578, 19.698], [2.468, 0.549, 23.817], [6.976, 4.003, 17.988], [8.873, 5.803, 23.377], [1.986, 4.056, 18.34], [3.308, 2.479, 17.879], [10.166, 4.051, 23.745], [8.76, 7.577, 19.706], [10.164, 0.554, 23.745], [4.912, 4.053, 23.77], [3.433, 4.002, 19.925], [4.869, 2.306, 21.813], [8.406, 2.408, 18.468], [8.536, 9.544, 18.097], [4.656, 9.268, 19.684], [5.946, 2.102, 18.054], [2.151, 2.298, 21.998], [7.265, 7.725, 18.366], [1.036, 7.55, 22.274], [8.872, 9.304, 23.377], [7.347, 0.606, 18.686], [7.395, 5.805, 21.997], [0.564, 4.042, 20.034], [3.206, 5.727, 18.133], [7.726, 7.554, 23.811], [6.281, 4.055, 22.295], [10.121, 9.304, 21.789], [0.682, 5.937, 18.147], [0.794, 0.504, 20.151], [0.831, 2.112, 18.234], [1.416, 4.864, 11.76], [5.056, 9.363, 12.574], [1.114, 3.923, 16.463], [4.36, 2.228, 15.726], [3.595, 8.968, 15.774], [6.818, 6.012, 14.546], [9.136, 10.317, 14.258], [9.474, 6.581, 14.539], [6.035, 7.636, 20.155], [6.051, 9.376, 18.176], [2.682, 0.374, 16.139], [9.78, 5.285, 16.458], [5.182, 2.6, 12.151], [8.052, 7.193, 16.555], [2.119, 7.69, 16.28], [2.8, 6.347, 11.093], [5.131, 4.688, 11.444], [2.224, 1.035, 13.388]]}, "structure_after_r2SCAN": {"cell_angstrom": [10.5, 10.5, 29.0], "elements": "O Si Si Si O O O Si O O O O O O O Si O O Si Si O O Si O O Si O O Si O Si O Si O Si O O O Si O O O O O Si Si O O O Si O O O O Si O O Si O O O O O Si O Si O Si Si Si O O O O Hf O O O Hf Hf O Hf O Hf Hf O O Hf O O O O Hf O O O O Hf Hf O O O Hf O O Hf O O O O Hf O Hf Hf O O Hf Hf Hf O O O O O O O O O Hf O O Hf Hf Hf Hf O O O O Hf O O O O O Ca O Bi Bi O Bi O O O O Ca Bi O O Ca O Ca", "tags": "000101011001010100111011011100010111100000010000100101010111101011000101121212111112222212121112122222221121222112121211212212111121221211222111111111111111111111", "positions_angstrom": [[7.743, 0.365, 5.517], [9.655, 6.299, 8.136], [7.18, 1.645, 6.392], [8.618, 6.886, 11.014], [1.966, 5.513, 5.719], [2.619, 3.974, 9.612], [10.245, 7.582, 7.35], [2.584, 9.548, 10.276], [1.696, 0.306, 10.866], [6.762, 8.245, 5.322], [7.498, 1.3, 7.97], [9.676, 0.274, 10.197], [8.402, 5.485, 7.485], [0.241, 9.566, 13.123], [0.429, 5.288, 8.057], [7.848, 7.124, 14.827], [3.124, 0.401, 6.743], [3.268, 7.054, 7.481], [6.444, 4.46, 14.99], [1.854, 3.492, 11.004], [7.092, 6.428, 10.892], [9.973, 4.476, 5.765], [5.518, 6.165, 11.116], [2.764, 9.112, 13.462], [5.882, 6.712, 7.31], [10.395, 5.892, 13.298], [8.777, 8.462, 11.373], [7.195, 10.097, 10.086], [1.796, 0.036, 7.613], [5.55, 1.588, 6.192], [4.544, 6.226, 8.068], [1.788, 8.34, 11.149], [3.195, 3.532, 8.16], [9.333, 6.737, 9.601], [1.028, 3.266, 14.842], [7.618, 8.592, 14.178], [0.224, 4.541, 14.106], [1.057, 1.199, 8.508], [6.973, 10.341, 8.519], [4.412, 6.795, 5.183], [4.245, 4.676, 7.685], [9.366, 8.758, 5.331], [4.045, 2.17, 8.268], [5.976, 3.412, 13.857], [7.913, 9.271, 5.911], [8.308, 4.665, 6.088], [7.144, 5.593, 5.284], [2.264, 9.379, 8.659], [4.806, 7.196, 12.104], [2.872, 6.86, 5.903], [5.365, 10.351, 8.161], [4.703, 6.484, 9.646], [7.734, 9.245, 7.56], [4.075, 9.718, 10.692], [6.051, 6.814, 5.698], [0.523, 2.579, 10.666], [7.751, 3.126, 6.062], [8.519, 10.028, 11.045], [8.167, 0.295, 12.424], [4.515, 1.011, 13.513], [2.95, 2.582, 11.788], [1.903, 3.441, 7.148], [9.394, 5.92, 12.032], [0.908, 4.65, 6.625], [1.121, 6.974, 13.17], [1.425, 8.516, 12.786], [0.64, 10.018, 6.642], [0.274, 8.526, 6.151], [4.538, 0.976, 7.31], [0.551, 1.107, 10.043], [1.712, 7.989, 5.513], [7.749, 4.049, 15.902], [5.864, 3.937, 19.837], [1.974, 5.75, 21.846], [9.856, 2.094, 19.546], [9.947, 2.255, 21.64], [8.61, 0.465, 19.968], [1.974, 9.251, 21.849], [4.443, 2.296, 19.484], [4.467, 5.744, 19.5], [3.353, 7.491, 19.729], [9.812, 5.874, 19.579], [0.702, 9.316, 18.022], [3.44, 9.249, 23.247], [6.104, 0.506, 22.145], [7.22, 2.258, 21.847], [4.692, 5.756, 21.663], [6.104, 7.504, 22.145], [2.628, 3.072, 14.516], [4.735, 0.503, 23.619], [0.314, 1.897, 14.388], [7.55, 4.006, 23.664], [9.799, 9.292, 19.472], [5.844, 0.517, 20.044], [8.484, 4.98, 18.453], [7.217, 9.256, 21.85], [3.253, 9.152, 17.898], [3.44, 2.249, 23.247], [8.697, 2.255, 23.228], [9.989, 7.505, 23.594], [7.549, 0.507, 23.662], [9.945, 5.754, 21.64], [3.439, 5.75, 23.245], [4.692, 9.255, 21.664], [0.618, 7.548, 19.971], [1.968, 0.47, 18.042], [2.292, 7.499, 23.663], [5.325, 4.238, 16.184], [2.292, 4.0, 23.663], [4.735, 7.501, 23.62], [0.86, 0.5, 22.128], [5.958, 5.914, 18.11], [1.925, 7.477, 18.184], [0.86, 4.0, 22.125], [3.343, 0.54, 19.554], [2.292, 0.499, 23.668], [6.827, 3.962, 17.842], [8.697, 5.754, 23.227], [1.834, 4.009, 18.216], [3.161, 2.445, 17.738], [9.99, 4.001, 23.596], [8.606, 7.525, 19.546], [9.988, 0.504, 23.595], [4.735, 4.003, 23.621], [3.272, 3.953, 19.796], [4.693, 2.256, 21.664], [8.248, 2.355, 18.325], [8.379, 9.502, 17.943], [4.496, 9.227, 19.541], [5.789, 2.06, 17.899], [1.975, 2.248, 21.849], [7.101, 7.681, 18.232], [0.859, 7.501, 22.125], [8.696, 9.254, 23.227], [7.193, 0.561, 18.546], [7.219, 5.755, 21.848], [0.403, 3.99, 19.888], [3.053, 5.673, 17.996], [7.55, 7.504, 23.662], [6.104, 4.005, 22.146], [9.945, 9.254, 21.64], [0.525, 5.891, 17.999], [0.628, 0.457, 19.999], [0.671, 2.052, 18.086], [1.378, 4.794, 11.758], [5.069, 9.353, 12.565], [0.982, 3.86, 16.35], [4.245, 2.216, 15.625], [3.492, 8.928, 15.677], [6.741, 5.98, 14.392], [9.102, 10.298, 14.225], [9.378, 6.608, 14.442], [5.871, 7.598, 20.005], [5.883, 9.324, 18.023], [2.587, 0.345, 16.006], [9.648, 5.23, 16.32], [5.124, 2.552, 12.054], [7.904, 7.119, 16.442], [1.997, 7.652, 16.146], [2.818, 6.268, 11.234], [4.995, 4.685, 11.425], [2.167, 0.982, 13.322]]}, "run_times": ["melt and quench of 2 cells with the learned potential PET-MAD, 64 runs (162 atoms): 3,067 to 6,773 s each on 4 vCPUs (AMD EPYC, Intel Xeon).", "r²SCAN relaxation, 128 runs (162 atoms): 112 to 903 s each on 16 vCPUs (AMD EPYC, Intel Xeon).", "HSE06 single point, 4 runs (162 atoms): 463 to 796 s each on 16 vCPUs (AMD EPYC)."]}